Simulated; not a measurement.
{"material": "amorphous Ti₆₀Ta₂₁Nb₁₉ oxide", "nominal_atomic_percent": {"Nb": 5.94, "O": 68.75, "Ta": 6.56, "Ti": 18.75}, "how_its_cells_were_made": "The learned potential PET-MAD-S 1.6 cooled 6 melts of about 96 atoms (starting temperature 2600 to 3500 K) at 58 to 77 K/ps, with its pressure corrected to DFT's, to 45% of their starting temperature, and then to 300 K in a few ps. VASP, in r²SCAN+rVV10 without spin, then relaxed each glass's atoms and volume at 0 K. Springs kept the hot anions from pairing. So fast a quench leaves more disorder than a real glass has, and the composition may really crystallise or unmix.", "cell": "Number 3 of 6. One cell's values scatter about the glass's.", "atoms_in_the_cell": {"Nb": 6, "O": 66, "Ta": 6, "Ti": 18}, "structure": {"method": "A learned potential's quench, last relaxed in r²SCAN+rVV10 by our DFT code.", "cubic_cell_side_angstrom": 10.365, "positions_angstrom": {"Nb": [[3.35, 6.95, 1.91], [3.44, 1.34, 6.89], [8.64, 2.31, 3.88], [7.02, 5.67, 8.54], [2.89, 7.61, 5.62], [8.82, 9.9, 7.61]], "O": [[4.95, 4.94, 8.82], [7.29, 1.23, 7.61], [5.58, 10.27, 3.55], [5.55, 3.11, 3.21], [5.16, 5.19, 5.08], [6.38, 8.87, 1.61], [2.65, 0.23, 8.18], [4.63, 5.59, 2.33], [1.67, 2.87, 2.84], [9.14, 6.48, 2.17], [3.07, 3.23, 7.53], [9.18, 9.05, 1.46], [3.31, 1.47, 4.94], [1.86, 7.29, 8.87], [1.87, 5.26, 1.82], [4.89, 0.14, 6.46], [9.89, 1.01, 4.03], [3.34, 5.95, 6.85], [4.79, 1.87, 8.62], [7.32, 9.02, 6.93], [9.77, 8.37, 8.27], [2.32, 9.37, 5.37], [5.95, 0.97, 0.68], [3.98, 1.31, 2.45], [10.03, 3.69, 4.0], [7.99, 2.0, 2.22], [0.18, 5.92, 4.26], [7.49, 4.46, 9.95], [7.71, 6.88, 10.25], [5.18, 3.39, 0.5], [3.85, 7.33, 0.04], [9.82, 1.23, 8.38], [7.06, 1.58, 4.85], [4.24, 8.4, 2.6], [7.9, 9.86, 9.51], [2.53, 4.22, 4.88], [3.37, 10.03, 0.53], [5.75, 7.08, 8.11], [9.02, 2.76, 6.22], [1.05, 9.39, 10.0], [6.93, 4.24, 7.3], [2.64, 5.0, 9.48], [1.39, 1.67, 6.38], [10.36, 5.83, 9.92], [9.87, 3.76, 0.93], [8.53, 6.56, 5.37], [7.93, 2.08, 10.01], [9.89, 9.96, 6.13], [4.99, 8.07, 5.35], [0.22, 4.72, 6.89], [2.74, 6.77, 4.0], [2.52, 2.78, 0.29], [8.67, 6.12, 7.89], [0.51, 3.27, 9.12], [3.63, 8.26, 7.66], [7.79, 8.89, 4.11], [5.39, 9.61, 8.93], [1.62, 7.8, 1.64], [6.85, 6.75, 3.4], [1.63, 0.03, 2.83], [1.12, 7.23, 6.38], [7.64, 4.12, 4.63], [0.41, 1.08, 0.93], [5.11, 2.71, 6.0], [7.39, 4.53, 1.96], [0.05, 8.63, 3.73]], "Ta": [[5.05, 1.59, 4.21], [0.27, 6.73, 7.99], [0.23, 2.72, 7.29], [6.08, 4.98, 3.46], [0.65, 9.38, 1.49], [3.93, 3.41, 9.48]], "Ti": [[9.76, 2.13, 10.2], [5.47, 8.83, 7.13], [6.91, 2.99, 0.93], [9.34, 4.93, 5.36], [4.83, 10.17, 1.63], [1.34, 4.65, 3.56], [7.02, 2.63, 6.49], [2.21, 1.64, 1.83], [1.18, 4.56, 0.19], [6.12, 8.44, 3.76], [8.72, 5.44, 0.81], [7.72, 8.62, 0.47], [6.29, 0.73, 9.23], [3.83, 4.37, 6.05], [8.92, 7.4, 3.81], [3.81, 6.52, 8.68], [0.71, 10.02, 4.62], [2.71, 9.15, 9.33]]}}, "density": {"method": "The volume that VASP's r²SCAN+rVV10 gave after the learned potential's quench.", "known_error": "It was 4% from the measured density (root mean square) in 45 oxide glasses and dense films.", "g_per_cm3": 5.31}, "thermal_conductivity": {"method": "Calculated by the harmonic theory of Allen and Feldman, in r²SCAN+rVV10 without spin, by our plane-wave PAW DFT code. That relaxed the cell's atoms again at its volume, to 0.003 eV/Å, and found its force constants by perturbation theory, at 500 eV and Γ. They were interpolated to 4×4×4 wavevectors, with the long-ranged forces of the Born charges. A mode's diffusivity sums its couplings to the others by the heat flux, and we gave that sum's delta function a Gaussian's standard deviation of 1.2 meV, which is four spacings of the lower half of the modes. The modes have Bose–Einstein statistics, and the structure is frozen at every temperature. Anharmonicity, the long free paths of sound waves, any electrons' heat and a film's interfaces are left out.", "known_error": "It usually reads low, and it failed its check on films. For about 55 bulk oxide glasses at room temperature, it gave a median 0.8 of the measured value, and 0.65 to 1.1 for eight in ten. About a quarter of those were measured as diffusivities, which we multiplied by our own heat capacities. For 19 oxide and nitride films the median was 0.8 too, but that range was 0.5 to 1.6, and it predicted the changes between one laboratory's films no better than assuming none. In–Zn and In–Ga–Zn oxides read 0.45 to 0.75, and no oxide of Hf or Zr could be checked. Other temperatures are nearly unchecked, and the cold values can be much lower still, as Si₃N₄'s was at 100 K.", "at_300_k_w_per_m_k": 1.08, "along_x_y_and_z_at_300_k_w_per_m_k": [1.05, 1.11, 1.07], "by_temperature_w_per_m_k": {"100 K": 0.495, "150 K": 0.717, "200 K": 0.877, "250 K": 0.992, "300 K": 1.08, "400 K": 1.18, "500 K": 1.24, "600 K": 1.28}}, "dielectric_response": {"method": "Perturbation theory in r²SCAN+rVV10 by our DFT code, on a shifted 2×2×2 mesh, with the ions' part from the harmonic modes at Γ. One soft mode can dominate that part in a cell.", "known_error": "These weren't themselves checked against measurements. In 356 oxide cells both constants were a median 2% above those of a method in VASP, whose static constant erred by about 25% against measured oxides. That one was 1.6 to 1.8 times too high for five of nine films with much La or Zr, and only 0.4 to 0.6 of the four highest measured constants, those of Nb₂O₅, SrTa₂O₆, LaLuO₃ and a bismuth borate.", "electronic_dielectric_constant": 5.57, "static_dielectric_constant": 34.9, "mean_born_charges_e": {"Nb": 6.76, "O": -2.71, "Ta": 6.73, "Ti": 5.42}}, "run_times": ["r²SCAN+rVV10 relaxation, perturbation theory with a field and Allen–Feldman sums in our DFT code (96 atoms): 484 s on 16 vCPUs (AMD EPYC)."]}